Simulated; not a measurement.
{"formula": "Zr2Rh", "space_group": "I4/mcm", "property": "electric field gradients and quadrupole couplings", "method": {"name": "r²SCAN", "program": "dft", "known_error": "In our tests on 74 crystals, 83 quadrupole couplings of various elements lay typically 10% from the measured ones, and within 25% four times in five, though small ones can be far off."}, "notes": ["The gradients are for atoms at rest. Vzz is the tensor's principal value of largest size. A coupling is the size of eQVzz/h, for the isotope's tabulated quadrupole moment Q (Stone, IAEA, INDC(NDS)-0833, 2021).", "The remaining notes are on the crystal's structure and ground state.", "A real form can lie above another if it is made at high pressure or temperature. DFT can also misrank two forms, as r²SCAN puts rutile above anatase, and hcp Co above bcc."], "caution": "Some of these results are doubtful; see the notes after them.", "values": {"sites": {"Zr": {"Vzz_1e21_V_per_m2": 8.7, "asymmetry": 0.82, "Vzz_axis": "at right angles to c (towards a neighbouring Zr)", "isotope": "91Zr", "quadrupole_coupling_size_MHz": 37.0, "highest_NQR_line_MHz": 10.1}, "Rh": {"Vzz_1e21_V_per_m2": -8.75, "asymmetry": 0.0}}}, "structure": {"cell": {"a": 6.487, "c": 5.668}, "sites": [["Zr", "8h", 0.1675, 0.6675, 0], ["Rh", "4a", 0, 0, 0.25]], "relaxed_in": "r²SCAN", "starting_structure": "a calculated one from the Materials Project"}, "ground_state": {"method": "r²SCAN", "program": "dft", "energy_above_hull_meV_per_atom": 7, "magnetic_order": "none"}, "notes_on_the_results": {"notes": ["At Rh, a coarser mesh of k-points may change the gradient by up to a quarter, or by 0.04 × 10²¹ V/m² where it is small.", "Where the asymmetry is near 1, Vzz's sign and axis say little.", "The remaining notes are on the crystal's structure and ground state.", "The crystal lies 7 meV per atom above another structure of this formula, one built by analogy with a form of Ti₂Rh, in space group I4/mmm."]}, "run_times": {"this_property": ["r²SCAN single point with electric field gradients (6 atoms, 15×15×15 k-mesh): 5 s on 16 vCPUs (AMD EPYC).", "r²SCAN single point with electric field gradients (6 atoms, 1,536 k-points): 7 s on 4 vCPUs (AMD EPYC).", "Together these used 1.8 vCPU-minutes."]}}